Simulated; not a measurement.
{"formula": "RbBr", "space_group": "Fm-3m", "property": "the elastic constants, and the bulk, shear and Young's moduli", "method": {"name": "small strains, starting from the crystal as relaxed in rVV10", "program": "VASP 6.6.1", "run_in": "rVV10", "as_run": ["VASP strained the relaxed crystal, in rVV10."], "in_general": "The cell is strained slightly along each independent direction, its atoms are relaxed, and the elastic constants are read from the stresses, in the ground state's own method and magnetic order. The moduli are Hill's means for a dense polycrystal at 0 K. They say how a perfect crystal gives at first, and nothing of when it yields or breaks. Our DFT code, VASP or ABINIT gives the forces and stresses, and our own scripts fit the constants to them. Outside our DFT code they also relax the atoms, and they correct VASP's stress for its cutoff."}, "notes": ["VASP strained the relaxed crystal, in rVV10."], "caution": "Some of these results are doubtful; see the notes after them.", "structure": {"cell": {"a": 6.861}, "sites": [["Rb", "4a", 0, 0, 0], ["Br", "4b", 0.5, 0.5, 0.5]], "relaxed_in": "rVV10", "starting_structure": "a measured one from the Crystallography Open Database"}, "values": {"bulk_modulus_in_GPa": 16, "shear_modulus_in_GPa": 7, "Young's_modulus_in_GPa": 19}, "notes_on_the_results": {"notes": ["Elastic constants in GPa (atoms relaxed under strains of about 1%): C₁₁ = 41.2, C₁₂ = 3.6, C₄₄ = 3.5.", "A polycrystal, by Hill's mean: bulk modulus 16.1 GPa, shear modulus 7.4 GPa, Young's modulus 19.2 GPa, Poisson's ratio 0.30. The crystal is so anisotropic that the mean is only a rough guide, since Reuss's and Voigt's bounds put the shear modulus between 5.1 and 9.6 GPa."]}, "run_times": {"this_calculation": ["The learned potential PET-OMat, finite-difference Hessian to precondition DFT's relaxation, 2 runs (2 atoms): 1 s each on 4 vCPUs.", "VASP, rVV10 relaxation in a fixed cell for the elastic constants, 2 runs (2 atoms, 6×6×6 k-mesh, 1 step): 16 to 25 s each on 16 vCPUs.", "Together these used 11 vCPU-minutes."]}}